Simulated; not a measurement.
{"formula": "Sr3CaMn3TiO12", "space_group": "Pma2", "property": "band gap", "method": {"name": "HSE06, without phonons or spin–orbit coupling", "program": "dft", "known_error": "In our tests on 44 magnetic insulators of 3d metals, HSE06 missed the measured gap, mostly an edge of absorption, by 0.7 eV on average, and was usually too wide."}, "notes": ["Whether the gap is direct is left open, since the calculated cell is nearly 8 copies of a smaller one, whose bands it folds together.", "The remaining notes are on the crystal's structure and ground state.", "r²SCAN+U can choose the wrong magnetic order, or give one to a crystal that really has none."], "structure": {"cell": {"a": 7.605, "b": 7.594, "c": 7.659}, "sites": [["Sr", "2c", 0.25, 0.2474, 0.0007], ["Sr", "2c", 0.25, 0.2471, 0.4941], ["Sr", "2c", 0.25, 0.7518, 0], ["Ca", "2c", 0.25, 0.7543, 0.492], ["Mn", "2a", 0, 0, 0.2487], ["Mn", "2a", 0, 0, 0.7451], ["Mn", "2b", 0, 0.5, 0.2482], ["Ti", "2b", 0, 0.5, 0.7441], ["O", "2a", 0, 0, 0.4965], ["O", "2a", 0, 0, 0.9983], ["O", "2b", 0, 0.5, 0.0017], ["O", "2b", 0, 0.5, 0.4925], ["O", "2c", 0.25, 0.53, 0.7406], ["O", "2c", 0.25, 0.478, 0.2476], ["O", "2c", 0.25, 0.9642, 0.7392], ["O", "2c", 0.25, 1.0204, 0.2483], ["O", "4d", -0.0285, 0.7549, 0.7475], ["O", "4d", 0.0257, 0.7507, 0.254]], "relaxed_in": "r²SCAN+U (U = 1.7 eV on Mn and 1.4 eV on Ti)", "starting_structure": "a calculated one from the Materials Project"}, "values": {"band_gap_eV": 1.91, "gap_type": null, "least_direct_gap_eV": null, "sizes_of_the_largest_moments_within_atomic_spheres_μB": {"Mn": 2.56}}, "ground_state": {"method": "r²SCAN+U", "program": "dft", "energy_above_hull_meV_per_atom": 35, "band_gap_eV": 0.87, "magnetic_order": "antiferromagnetic"}, "run_times": {"this_property": ["HSE06 single point with band energies (40 atoms, 3×3×3 k-mesh, bands at 6 k-points, spin-polarised): 88 s on 32 vCPUs (Intel Xeon)."]}}